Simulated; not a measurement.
{"formula": "BiScS3", "space_group": "P2_1/m", "property": "phonon spectrum", "method": {"name": "harmonic phonons by finite displacements in r²SCAN+rVV10", "program": "The DFT code for the forces and phonopy 4.13 for the interpolation, with our own scripts for the force constants and sums", "known_error": "In our tests of r²SCAN on insulators without moments, the highest optical frequency at Γ, without any longitudinal shift, was typically 1.3% from the measured one (91 crystals) and the entropy at 298 K 1.2% (62), with nine in ten within about 6 and 4%, but one soft polar mode was 30% too low."}, "notes": ["The force constants are from frozen waves at 8 distinct wavevectors, on a superlattice that is at least 7 Å across.", "The LO–TO splitting is from Born charges and ε∞ found by perturbation theory with r²SCAN.", "The optical frequencies at Γ are without the shift of the longitudinal modes.", "The sums over the modes are given whether or not the crystal survives to each temperature, and leave out anharmonicity and thermal expansion.", "An instability between the calculated wavevectors could be missed, as could a weak one to a uniform strain.", "The Debye temperature is that of a Debye spectrum with the same mean frequency, and can lie far from the usual one, which rests on the sound waves.", "The dispersion's lines are in the reciprocal axes of the conventional cell, and run from Γ up to the wave that doubles the primitive cell. A point with * is interpolated, which is least sure for the lowest branches, and can make a real mode imaginary. At ζ = 0 the longitudinal modes have their shift for that direction. On a superlattice under 10 Å across, a low mode with * can be off by half or more, as one was in our test of HfVGe. Here the interpolation may well make the lowest modes too soft.", "Wavevectors q are in the reciprocal axes of the conventional cell.", "The vibrations are calculated without spin–orbit coupling, which can shift them with such heavy atoms.", "The remaining notes are on the crystal's structure and ground state.", "Without spin–orbit coupling, the gap in r²SCAN+rVV10 of a compound of Pb, Bi or Po can be far wider than the real one, as it is in PbTe and Bi₂Te₃.", "With spin–orbit coupling a gap in r²SCAN+rVV10 is usually too narrow, so it needn't be nearer the real one than the gap without."], "caution": "Some of these results are doubtful; see the notes after them.", "structure": {"cell": {"a": 6.365, "b": 3.831, "c": 10.6, "beta": 103.85}, "sites": [["Bi", "2e", 0.1316, 0.25, 0.1599], ["Sc", "2e", 0.2622, 0.25, 0.5174], ["S", "2e", 0.5184, 0.25, 0.3557], ["S", "2e", 0.7262, 0.25, 0.9698], ["S", "2e", 0.9536, 0.25, 0.6301]], "relaxed_in": "r²SCAN+rVV10", "starting_structure": "a calculated one from the Alexandria database"}, "values": {"has_imaginary_modes": null, "highest_frequency_cm-1": 380, "optical_frequencies_at_gamma_cm-1": [41, 52, 56, 75, 86, 102, 132, 136, 168, 181, 188, 188, 190, 194, 225, 231, 232, 247, 251, 252, 266, 278, 278, 295, 318, 324, 349], "highest_longitudinal_frequency_at_gamma_cm-1": 380, "frequencies_at_zone_boundary_cm-1": {"q = (0, 0, 1/2)": [11, 30, 33, 35, 61, 65, 70, 74, 132, 136, 140, 174, 187, 188, 193, 194, 213, 226, 229, 231, 248, 250, 252, 264, 287, 295, 297, 312, 323, 380], "q = (1/2, 0, 1/2)": [28, 29, 31, 48, 50, 77, 91, 101, 112, 122, 154, 160, 175, 183, 186, 198, 225, 227, 230, 231, 250, 250, 257, 271, 282, 286, 298, 305, 348, 356], "q = (1/2, 0, 0)": [31, 33, 45, 49, 53, 78, 91, 113, 119, 121, 151, 155, 179, 185, 191, 192, 223, 229, 230, 233, 249, 250, 257, 269, 277, 287, 299, 305, 346, 359], "q = (1/2, 1/2, 1/2)": [48, 48, 59, 59, 96, 96, 124, 124, 134, 134, 153, 153, 187, 187, 195, 195, 219, 219, 244, 244, 255, 255, 256, 256, 281, 281, 298, 298, 323, 323], "q = (0, 1/2, 0)": [48, 48, 60, 60, 92, 92, 123, 123, 156, 156, 165, 165, 183, 183, 209, 209, 231, 231, 238, 238, 248, 248, 264, 264, 282, 282, 297, 297, 310, 310], "q = (1/2, 1/2, 0)": [48, 48, 62, 62, 93, 93, 125, 125, 133, 133, 149, 149, 185, 185, 197, 197, 220, 220, 246, 246, 250, 250, 260, 260, 283, 283, 298, 298, 321, 321], "q = (0, 1/2, 1/2)": [49, 49, 60, 60, 94, 94, 115, 115, 150, 150, 165, 165, 186, 186, 210, 210, 229, 229, 241, 241, 252, 252, 265, 265, 283, 283, 294, 294, 309, 309]}, "dispersion_cm-1": {"(ζ, 0, 0)": {"ζ = 0": [0, 0, 0, 41, 52, 56, 75, 98, 102, 132, 136, 168, 188, 188, 189, 194, 203, 225, 231, 232, 247, 251, 252, 277, 278, 295, 318, 324, 338, 365], "ζ = 1/4*": [26, 26, 40, 42, 50, 70, 90, 95, 108, 128, 134, 171, 181, 189, 189, 193, 217, 227, 229, 231, 248, 249, 250, 271, 281, 293, 309, 315, 344, 362], "ζ = 1/2": [31, 33, 45, 49, 53, 78, 91, 113, 119, 121, 151, 155, 179, 185, 191, 192, 223, 229, 230, 233, 249, 250, 257, 269, 277, 287, 299, 305, 346, 359]}, "(0, ζ, 0)": {"ζ = 0": [0, 0, 0, 41, 52, 61, 75, 86, 102, 132, 136, 168, 181, 188, 190, 194, 221, 227, 231, 232, 251, 252, 266, 277, 278, 295, 318, 324, 338, 349], "ζ = 1/4*": [15, 35, 39, 75, 79, 88, 108, 112, 123, 146, 162, 166, 182, 185, 197, 217, 222, 228, 236, 241, 251, 260, 265, 267, 271, 282, 300, 308, 317, 333], "ζ = 1/2": [48, 48, 60, 60, 92, 92, 123, 123, 156, 156, 165, 165, 183, 183, 209, 209, 231, 231, 238, 238, 248, 248, 264, 264, 282, 282, 297, 297, 310, 310]}, "(0, 0, ζ)": {"ζ = 0": [0, 0, 0, 41, 52, 56, 75, 102, 132, 136, 136, 168, 188, 188, 189, 194, 216, 225, 231, 232, 247, 251, 252, 266, 277, 295, 299, 318, 324, 380], "ζ = 1/4*": [9, 18, 34, 37, 45, 59, 74, 94, 127, 136, 142, 171, 188, 188, 191, 193, 214, 226, 231, 231, 247, 250, 252, 265, 282, 295, 298, 315, 323, 380], "ζ = 1/2": [11, 30, 33, 35, 61, 65, 70, 74, 132, 136, 140, 174, 187, 188, 193, 194, 213, 226, 229, 231, 248, 250, 252, 264, 287, 295, 297, 312, 323, 380]}}, "density_of_states": {"bin_width_cm-1": 20, "percent_of_modes": [1, 5, 6, 4, 6, 4, 6, 4, 6, 8, 6, 7, 11, 8, 7, 5, 3, 2, 0]}, "mean_frequency_cm-1": 189, "mean_frequency_by_element_cm-1": {"Bi": 76, "Sc": 206, "S": 222}, "debye_temperature_of_the_mean_frequency_K": 363, "widest_gap_cm-1": 0, "zero_point_energy_meV_per_atom": 35.2, "vibrational_free_energy_meV_per_atom": {"50 K": 34, "100 K": 30, "200 K": 12, "298 K": -17, "600 K": -148, "1000 K": -380}, "vibrational_entropy_J_per_K_mol_atoms": {"50 K": 4.4, "100 K": 11.4, "200 K": 23.7, "298 K": 32.5, "600 K": 49.2, "1000 K": 61.8}, "isochoric_heat_capacity_J_per_K_mol_atoms": {"50 K": 6.5, "100 K": 14.1, "200 K": 20.9, "298 K": 23.0, "600 K": 24.4, "1000 K": 24.8}, "isochoric_specific_heat_at_298_K_J_per_g_K": 0.328, "mean_on_site_force_constant_N_per_m": {"Bi": 113, "Sc": 130, "S": 102}, "rms_displacement_along_one_axis_at_298_K_Å": null, "rms_displacement_along_one_axis_at_0_K_Å": null, "rms_displacement_by_axis_at_298_K_Å": null}, "ground_state": {"method": "r²SCAN+rVV10", "program": "dft", "energy_above_hull_meV_per_atom": 50, "magnetic_order": "none"}, "notes_on_the_results": {"notes": ["No mode is imaginary at the wavevectors that were calculated. Between them the interpolation dips to 7i cm⁻¹ in a few modes, which is probably its own error. Calculated directly at q = (0, 1/8, 0), where it gave 7i, the lowest mode is 24 cm⁻¹.", "The zone's boundary is listed only where a wave doubles the cell. The softest mode there has 50% of its kinetic energy on Bi, 33% on S and 17% on Sc.", "The spectrum has no gap wider than 6 cm⁻¹.", "The displacements are unsettled and may be far off, and the sums at 50 to 200 K are less sure than the rest, since they rest on the longest waves, which the interpolation makes too soft.", "A mode at Γ or on the zone's boundary is too soft, beside the calculation's noise, to be sure of its frequency or that it's real."]}, "run_times": {"this_property": ["r²SCAN+rVV10 single point, 2 runs (10 atoms): 16 s (96 k-points) and 22 s (120 k-points) on 4 vCPUs (AMD EPYC).", "r²SCAN+rVV10 single point, 90 runs: from 8 s (10 atoms, 96 k-points) to 2.9 min (80 atoms, 15 k-points) on 16 vCPUs, summing to 40 min.", "r²SCAN DFPT permittivity and Born charges with their ground state (10 atoms, 60 k-points, further k-points of its own for the field's response): 23 s on 16 vCPUs (AMD EPYC).", "phonopy, phonon spectrum and thermal properties from given force constants (10 atoms): 3 s on 4 vCPUs (AMD EPYC).", "phonopy, phonon density of states from given force constants (10 atoms): 2 s on 4 vCPUs (AMD EPYC).", "phonopy, phonon dispersion from given force constants (10 atoms): 1 s on 4 vCPUs (AMD EPYC).", "Together these used 11 vCPU-hours."]}}